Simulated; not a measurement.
{"formula": "AgMg2NpO6", "space_group": "R3", "property": "effective masses", "method": {"name": "r²SCAN without spin–orbit coupling or phonons, as the bare bands' conductivity masses, averaged over each edge's carriers at 300 K", "program": "The DFT code and BoltzTraP2 26.3.1"}, "notes": ["A carrier's mass is the harmonic mean over directions.", "The distance to the next band is the least at one k-point, among the states within 0.1 eV of the edge.", "A density-of-states mass gives the effective density of states at 300 K, and can lie under the conductivity mass where a band isn't parabolic.", "Values are capped at 50 mₑ. A heavier mass is only rough, and the interpolation's noise can make it far too light.", "In reality an actinide's 5f bands are much changed by spin–orbit coupling and by correlation, which are left out, so the figures for any edge that is made of them are only a rough guide.", "Coordinates of k are in the reciprocal axes of the conventional cell.", "The remaining notes are on the crystal's structure and ground state.", "Where empty 5f levels set the gap, that in r²SCAN can be far narrower than a hybrid functional's, and we haven't tested it against measurement.", "With spin–orbit coupling a gap in r²SCAN is usually too narrow, so it needn't be nearer the real one than the gap without."], "caution": "Some of these results are doubtful; see the notes after them.", "structure": {"cell": {"a": 5.402, "c": 14.611}, "sites": [["Ag", "3a", 0, 0, 0], ["Mg", "3a", 0, 0, 0.2087], ["Mg", "3a", 0, 0, 0.7267], ["Np", "3a", 0, 0, 0.5223], ["O", "9b", 0.0049, 0.3406, 0.7898], ["O", "9b", 0.0764, 0.7155, 0.2781]], "relaxed_in": "r²SCAN", "starting_structure": "a calculated one from the Alexandria database"}, "values": {"electron_mass_mₑ": 34, "electron_masses_by_direction_mₑ": {"in the ab plane": 27, "along c": "over 50"}, "electron_density_of_states_mass_mₑ": 27, "effective_density_of_conduction_states_at_300_K_per_cm3": 3.5e+21, "conduction_bottom_at": "Γ", "distance_to_the_next_conduction_band_eV": 0.68, "hole_mass_mₑ": 9.4, "hole_masses_by_direction_mₑ": {"in the ab plane": 11, "along c": 7.3}, "hole_density_of_states_mass_mₑ": 22, "effective_density_of_valence_states_at_300_K_per_cm3": 2.5e+21, "valence_top_at": "near k = (0.51, −0.2, 0.72)", "distance_to_the_next_valence_band_eV": 0.0}, "ground_state": {"method": "r²SCAN", "program": "dft", "energy_above_hull_meV_per_atom": 93, "magnetic_order": "none"}, "notes_on_the_results": {"notes": ["Electrons, whose edge lies at Γ: 27.3 mₑ in the ab plane and 68 along c, with a harmonic mean of 34.1. Their density-of-states mass, with all bands and valleys, is 27.1 mₑ. At the edge's own wavevector, the next band lies 0.81 eV higher. Among the states within 0.1 eV of the edge, that vertical distance falls to about 0.68 eV.", "HSE06 puts the valence top at zone-boundary point k = (0, 0.5, 1), so the holes' masses may differ from these.", "With spin–orbit coupling the conduction bottom is at a point near k = (0, 0, 0.94), so the electrons' masses may differ from these.", "The gap of these bands, 0.62 eV, is well under HSE06's with spin–orbit coupling, 1.70, so their edges may be other states than the real ones, or have other shapes."], "on_the_method": {"known_error": "We have no test on bands as narrow as its electrons' and holes', whose masses depend strongly on the functional, and whose real carriers often hop as small polarons."}}, "run_times": {"this_property": ["r²SCAN single point with band energies, 2 runs (10 atoms, 6×6×6 k-mesh): 15 s (bands at 1 k-point) and 26 s (bands at 74 k-points) on 4 vCPUs (Intel Xeon).", "r²SCAN single point with band energies, 4 runs (10 atoms, 6×6×6 k-mesh): from 9 s (bands at 166 k-points) to 18 s (bands at 320 k-points) on 16 vCPUs (Intel Xeon), summing to 57 s.", "BoltzTraP2, band interpolation and Boltzmann transport (10 atoms, 3 bands, 501 irreducible k-points): 8 s on 4 vCPUs (Intel Xeon).", "Together these used 18 vCPU-minutes."]}}